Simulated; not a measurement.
{"formula": "Hg2ZnS3", "space_group": "Cmc2_1", "property": "point defect", "of": {"defect": "interstitial S"}, "method": {"name": "r²SCAN supercell at one k-point, searched from several starting structures in PBEsol, corrected for its size, and set against HSE06's band edges", "program": "VASP 6.6.1, with our DFT code for the band edges and the permittivity, and pydefect 0.10.1 for the correction", "known_error": "This sort of defect wasn't checked systematically, but donors' levels deeper than 0.1 eV were 0.4 eV from measured ones on average, and anion vacancies' 0.6 eV; formation energies were 0.5 eV off for Schottky and Frenkel pairs, nearly all in halides, and a like calculation of neutral oxygen vacancies was 0.8 eV off."}, "notes": ["Charges from +2 to −2 were calculated, in a supercell of 48 atoms whose images lie 9.7 Å apart. There, at one mean-value k-point, away from Γ, VASP relaxed 18 defect structures with PBEsol, and then, with r²SCAN, the best at each charge that the defect held. A relaxation stops, often at its first step in the second functional, once it is predicted to gain under 4 meV more in the first or 8 meV in the second, and that gain is counted. One that runs out of steps may have up to 50 meV left. The size correction (after Kumagai and Oba) uses a static permittivity of 15.1 to 16.4 by axis."], "caution": "Some of these results are doubtful; see the notes after them.", "structure": {"cell": {"a": 12.163, "b": 7.035, "c": 6.626}, "sites": [["Hg", "8b", 0.1621, 0.1712, 0], ["Zn", "4a", 0, 0.3397, 0.4985], ["S", "4a", 0, 0.3579, 0.8524], ["S", "8b", 0.1558, 0.1774, 0.3876]], "relaxed_in": "r²SCAN", "starting_structure": "a calculated one from the Alexandria database"}, "values": {"host_band_gap_eV": 1.26, "stable_charges": [2, 1, 0], "transition_levels": [{"charges": "+2/+1", "above_valence_band_eV": 0.5, "below_conduction_band_eV": 0.76}, {"charges": "+1/0", "above_valence_band_eV": 0.51, "below_conduction_band_eV": 0.75}], "formation_energy_with_fermi_level_at_valence_band_top_eV": {"+2": 0.43, "+1": 0.93, "0": 1.44}, "formation_energy_with_fermi_level_in_mid_gap_eV": 1.44, "growth_for_these_energies": {"favours_the_defect": "most", "chemical_potentials_from_elements_at_0_K_eV": {"S": 0.0}, "in_equilibrium_with": ["the phases into which the crystal would decompose, in its place", "elemental S"]}, "opposite_growth": {"chemical_potentials_from_elements_at_0_K_eV": {"S": -0.48}, "in_equilibrium_with": ["the phases into which the crystal would decompose, in its place", "elemental Hg", "solid HgS from the Materials Project"], "adds_to_formation_energy_eV": 0.48}, "unpaired_electrons": {"+2": 0, "+1": 1, "0": 0}, "capture_of_a_carrier": {"charge_before": 1, "captures": "electron", "zero_phonon_line_eV": 0.75, "relaxation_energy_eV": 0.4, "mean_phonon_energy_meV": 34, "huang_rhys_factor": null, "classical_barrier_to_nonradiative_capture_eV": 0.08, "emission_peak_if_radiative_eV": null, "emission_width_at_300_K_eV": null}}, "ground_state": {"method": "r²SCAN", "program": "our DFT code", "energy_above_hull_meV_per_atom": 27, "magnetic_order": "none"}, "notes_on_the_results": {"notes": ["Aligned by the mean electrostatic potential, HSE06's valence-band top lies 0.38 eV below r²SCAN's, and its conduction-band bottom 0.24 eV above r²SCAN's, whose gap is 0.64 eV with the supercell's settings. These values leave out spin–orbit coupling, which narrows the ground state's gap by 0.02 eV. Unless it is said below, a deep level stays put while those edges move, so its depth changes by that edge's shift.", "At a charge of 0, it has 1 S at 2.06 Å, and one S atom has moved 0.9 Å away from it. At a charge of +1, with one unpaired electron and 67% of the atoms' spin on two S, it has 1 S at 1.99 Å, and one S atom has moved 0.8 Å away from it. At a charge of +2, it has 2 S at 2.08 Å, and 2 Hg atoms have moved 0.6 to 0.8 Å off their sites.", "These energies put the crystal 27 meV per atom above its competing phases of other formulas, which is within the functional's error, so it is taken as level with them, which narrows the chemical potentials' range or fixes them.", "At a charge of +1 the defect can capture an electron from the conduction-band bottom, which frees 0.75 eV. The atoms then move, by 5.9 amu^½ Å in mass-weighted distance, and give 0.40 eV to phonons, so the emission peaks at 0.35 eV. Of that relaxation, 0.12 eV is the correction for the cell's size, mostly for the ions' polarisation beyond it. The motion and its forces are only those within the cell. By the forces that set off that motion, the phonons' mean energy is 34 meV, and so the Huang–Rhys factor is 12. That makes the band 0.27 eV wide at half its height in the cold, and 0.36 eV at 300 K. The two states' parabolas cross 0.08 eV up, which is the classical barrier to capture without light. Any error in HSE06's gap passes into these energies. Stiff modes rule the phonons' mean energy, and far softer ones the atoms' motion, so that Huang–Rhys factor can't be trusted. By these energies so much of what the capture frees goes to phonons that it would hardly give light, so its peak and width are only for information. In our tests in GaN, this method's emission peaks were 0.15 to 0.9 eV too low.", "With the Fermi level at the valence-band top, the formation energy is 5.76 eV at a charge of −2. By these runs that charge is never stable, and in a larger cell the defect may not keep it.", "The charge +1 is stable by only 0.01 eV, which is within this method's error, so it may not be stable at all. Each charge's spin was chosen at a k-point that splits degenerate levels, and in PBEsol unless another came close there, so a higher one may be the true one. Only its likeliest places were calculated, so a lower one may have been missed. Only the nearest neighbours are listed, so longer bonds may be left out.", "The remaining notes are on the crystal's structure and ground state.", "Without spin–orbit coupling, a narrow gap in r²SCAN of a compound of Sb, Te, Hg or Tl can be too wide as well as too narrow."]}, "run_times": {"this_property": ["Our DFT code, r²SCAN single point (12 atoms, 36 k-points): 11 s on 4 vCPUs (AMD EPYC).", "Our DFT code, HSE06 single point (12 atoms, 64 k-points): 1.7 min on 16 vCPUs (AMD EPYC).", "Our DFT code, r²SCAN single point with band energies (12 atoms, 64 k-points, bands at 4 k-points): 15 s on 4 vCPUs (AMD EPYC).", "Our DFT code, r²SCAN DFPT Γ-point phonons, permittivity and Born charges with their ground state (12 atoms, 126 k-points, further k-points of its own for the field's response): 1.8 min on 16 vCPUs (AMD EPYC).", "pydefect, finite-size charge corrections, 17 runs: 1 to 3 s each on 4 vCPUs (AMD EPYC), summing to 35 s.", "Its runs, timed or not, include those on the perfect crystal, and any on an element, but not those behind its hull of competing phases."]}}